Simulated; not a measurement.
{"material": "amorphous SiO₂/largely crystalline HfO₂ with an oxide layer of 75% Zr and 25% Sr", "family": "dipole layers between amorphous silica and largely crystalline hafnia", "design": {"dopant": "Sr", "codopant": "Zr", "share": 75}, "added_cations_1e14_per_cm2": {"Sr": 1.81, "Zr": 5.44}, "method": "Learned potentials made this structure. NEP89 quenched the two films, and PET-MAD relaxed them, and then, with every mass set to 25 u, melted the middle of the stack at 5000 K, held it at 3200 K for 4.5 ps, cooled it to 1400 K in 9 ps and then to 100 K, and relaxed it. r²SCAN at 500 eV (PAW, Γ point, dipole correction) then relaxed it for up to 12 steps, towards 0.12 eV/Å. Atoms tagged 0 stayed where the potentials put them, and those tagged 2 moved as one body. The undoped stacks' and crystalline oxides' values were calculated beforehand in the DFT code, with the same PAW files. A threshold shift is the vacuum step of a blank, which is the same stack with a layer of HfO₂, less this stack's.", "check_against_measurements": "This method missed its check: for six elements, differences between mean shifts were 0.32 V off, where 0.25 was allowed and predicting no change gives 0.44. That supports a large change's direction, and not its size. The other quantities are unchecked. Measured with Sr alone, in other stacks: the most negative of five caps of unknown dose (Kirsch et al., Applied Physics Letters, 2008), whose shifts were 0.25 to 0.6 V in size (Sivasubramani et al., VLSI Symposium 2007). No measured shift was compared for Zr.", "limits": "There is no silicon channel, gate metal or fixed charge, and the layer was put at the interface by hand. The potentials have no explicit long-range electrostatics. PET-MAD's energies favour large dipoles more than r²SCAN's do, so it probably exaggerates differences between layers. The slab's free faces can set its gap. The melt's height is fixed by an assumed volume for each oxide, which the added thickness mostly repeats.", "note": "This is one small glass. Its step scatters from glass to glass by 0.6 to 1.2 V, depending on the layer, so only the mean of many is a prediction. A state's shares are as the DFT code divides it among the atoms, and another division would give other shares.", "zero_of_the_shifts": "The blank only adds HfO₂ to HfO₂, which should shift nothing, yet its vacuum step lies 0.26 ± 0.05 V from that of the stack with no layer, for an unknown cause. So the zero of these shifts is unsure by about that much, and those from the blank were mostly more negative than the measured ones.", "threshold_shift_of_all_cells_V": {"mean": -0.429, "standard_error": 0.064, "cells": 127, "mean_from_the_stack_with_no_layer": -0.161}, "r2SCAN": {"vacuum_step_hafnia_less_silica_eV": -1.834, "slab_gap_eV": 3.807, "highest_filled_state_shares": {"Si": 0.05, "O": 0.94, "Hf": 0.0, "Zr": 0.0, "Sr": 0.01}, "lowest_empty_state_shares": {"Si": 0.0, "O": 0.39, "Hf": 0.61, "Zr": 0.0, "Sr": 0.0}, "threshold_shift_V": 0.233, "largest_force_left_eV_per_angstrom": 0.101, "dopants": {"Sr": {"effective_coordination_number": 4.05, "oxygen_bond_angstrom": 2.452, "share_of_its_oxygens_on_Si": 0.9, "share_of_its_oxygens_on_Hf": 0.0}, "Zr": {"effective_coordination_number": 4.99, "oxygen_bond_angstrom": 2.069, "share_of_its_oxygens_on_Si": 0.41, "share_of_its_oxygens_on_Hf": 0.45}}, "Si_O_Si_bridges": 41, "oxygens_on_one_Si": 14, "O_O_bonds": 0}, "structure_from_the_learned_potentials": {"cell_angstrom": [10.5, 10.5, 29.0], "elements": "Si Si Si Si O Si O O O O O O O O Si O Si O O O O Si Si O Si O Si Si O Si O Si O O Si O O Si Si O Si O O O Si O Si O O O O O O O O Si O O O Si O O O O O O Si O O O Si O O O O Hf Hf Hf O O Hf O Hf O Hf O O Hf O O Hf Hf O O Hf Hf O O Hf Hf O O O O Hf O O Hf O Hf O O Hf O O O O O O O Hf O O O O Hf Hf O O O O O Hf Hf O O O O O O O O Hf Hf Zr Zr O Sr O Zr O Zr O O O O O Zr O O O O O Zr O Sr", "tags": "1011010101001010100110011001000000101001000111001101111100101101010111101222222221111221111221211111112211122121212122121112112122111222121222221111111111111111111111", "positions_angstrom": [[5.911, 1.286, 10.705], [0.029, 0.477, 6.175], [1.858, 4.655, 11.006], [1.214, 0.912, 9.72], [0.359, 4.674, 5.536], [8.934, 2.197, 10.824], [9.82, 3.483, 7.558], [9.166, 2.519, 12.338], [0.684, 6.24, 7.745], [6.295, 9.329, 14.002], [0.181, 1.954, 5.523], [3.672, 9.9, 7.827], [10.414, 7.178, 10.168], [10.15, 7.222, 5.547], [4.577, 3.891, 9.47], [7.643, 7.976, 5.625], [10.375, 5.948, 9.112], [6.54, 6.491, 7.423], [8.519, 3.264, 5.255], [5.471, 0.114, 9.649], [3.096, 9.723, 13.201], [5.299, 6.483, 8.435], [2.772, 0.63, 7.226], [8.733, 8.515, 14.208], [9.979, 7.433, 14.299], [7.267, 3.893, 7.477], [9.726, 9.904, 8.696], [7.268, 8.613, 15.076], [4.418, 3.445, 7.926], [9.18, 8.419, 6.051], [9.658, 9.838, 5.376], [4.358, 3.107, 6.356], [4.987, 6.878, 5.344], [2.139, 1.494, 8.454], [10.46, 1.766, 16.207], [1.559, 10.446, 6.383], [5.425, 0.846, 12.186], [0.732, 6.16, 6.115], [6.57, 6.749, 5.834], [5.214, 8.004, 9.044], [3.713, 6.039, 6.007], [9.44, 8.628, 7.67], [3.912, 6.239, 7.611], [5.361, 2.73, 10.265], [4.435, 9.423, 9.222], [7.49, 9.455, 16.401], [8.556, 4.02, 8.432], [9.779, 0.637, 7.62], [7.537, 1.264, 10.811], [10.138, 6.827, 12.764], [2.232, 6.563, 5.614], [10.351, 1.713, 10.112], [5.41, 5.301, 9.532], [1.181, 8.766, 11.834], [8.378, 3.366, 9.858], [0.714, 7.254, 11.572], [7.074, 5.351, 5.184], [8.817, 5.601, 8.755], [0.647, 0.255, 16.211], [9.993, 3.36, 5.946], [0.6, 4.712, 9.954], [2.068, 0.702, 11.116], [3.708, 4.437, 5.659], [0.79, 9.923, 9.23], [3.584, 1.677, 6.267], [0.768, 2.67, 15.151], [7.146, 3.866, 5.852], [3.163, 4.157, 10.206], [3.484, 9.14, 10.521], [8.765, 9.754, 9.916], [2.504, 9.72, 11.674], [5.812, 2.971, 5.622], [0.652, 2.881, 20.058], [0.745, 6.712, 23.763], [7.748, 6.712, 23.756], [4.248, 0.093, 22.285], [5.997, 2.758, 23.386], [7.747, 0.095, 22.287], [5.997, 4.228, 21.993], [9.5, 6.757, 21.8], [9.496, 2.757, 23.392], [0.477, 8.053, 19.364], [4.282, 9.89, 18.061], [7.933, 2.43, 18.706], [1.026, 9.736, 18.301], [5.999, 6.756, 21.8], [9.498, 4.229, 22.002], [4.395, 4.405, 18.458], [4.372, 3.018, 20.067], [4.215, 5.923, 19.957], [7.617, 9.455, 18.441], [7.748, 5.343, 22.283], [7.743, 3.905, 23.813], [0.664, 5.582, 20.182], [0.748, 5.345, 22.288], [7.098, 2.377, 16.609], [1.602, 5.091, 14.906], [7.741, 5.57, 20.198], [0.735, 4.212, 18.571], [2.592, 1.865, 19.738], [4.085, 9.965, 15.945], [4.353, 0.451, 20.003], [2.494, 1.509, 21.803], [2.496, 9.481, 22.002], [9.531, 1.508, 19.585], [7.703, 0.402, 20.169], [0.898, 0.338, 20.095], [0.745, 0.095, 22.289], [5.999, 1.506, 21.803], [6.199, 6.863, 19.692], [2.494, 6.76, 21.805], [9.469, 6.242, 15.284], [4.247, 5.344, 22.284], [4.342, 4.265, 13.984], [4.249, 6.71, 23.759], [9.515, 5.22, 18.083], [9.496, 9.48, 21.997], [4.248, 3.903, 23.811], [3.004, 8.717, 19.184], [5.998, 9.478, 21.996], [6.039, 1.771, 19.631], [8.459, 7.546, 17.879], [5.678, 8.467, 18.568], [0.747, 1.463, 23.764], [2.582, 3.424, 18.355], [9.338, 6.782, 19.649], [2.497, 2.757, 23.389], [3.876, 5.043, 16.589], [7.746, 9.154, 23.813], [0.744, 9.155, 23.814], [2.585, 0.616, 18.116], [8.891, 1.872, 15.828], [2.256, 7.008, 19.702], [2.496, 8.008, 23.39], [4.248, 9.152, 23.813], [0.748, 3.906, 23.816], [3.073, 1.435, 14.472], [7.748, 1.463, 23.762], [7.798, 8.162, 20.094], [4.246, 1.461, 23.758], [2.497, 4.23, 22.0], [9.497, 1.508, 21.806], [5.998, 8.006, 23.386], [9.496, 8.007, 23.386], [2.27, 6.569, 15.98], [2.21, 9.848, 15.17], [0.039, 2.366, 17.739], [9.691, 4.055, 13.9], [5.583, 2.953, 17.887], [5.164, 5.548, 15.214], [6.161, 5.7, 18.002], [2.518, 3.396, 14.129], [1.958, 6.209, 11.549], [1.65, 3.727, 12.331], [7.135, 4.278, 15.835], [0.931, 8.038, 14.704], [6.107, 0.467, 18.035], [8.044, 5.896, 16.807], [6.814, 7.041, 15.393], [2.04, 8.617, 16.833], [3.9, 7.064, 15.0], [6.012, 1.635, 15.184], [1.938, 5.967, 17.995], [4.926, 0.452, 14.114], [9.528, 10.329, 18.372], [7.875, 9.604, 11.964]]}, "structure_after_r2SCAN": {"cell_angstrom": [10.5, 10.5, 29.0], "elements": "Si Si Si Si O Si O O O O O O O O Si O Si O O O O Si Si O Si O Si Si O Si O Si O O Si O O Si Si O Si O O O Si O Si O O O O O O O O Si O O O Si O O O O O O Si O O O Si O O O O Hf Hf Hf O O Hf O Hf O Hf O O Hf O O Hf Hf O O Hf Hf O O Hf Hf O O O O Hf O O Hf O Hf O O Hf O O O O O O O Hf O O O O Hf Hf O O O O O Hf Hf O O O O O O O O Hf Hf Zr Zr O Sr O Zr O Zr O O O O O Zr O O O O O Zr O Sr", "tags": "1011010101001010100110011001000000101001000111001101111100101101010111101222222221111221111221211111112211122121212122121112112122111222121222221111111111111111111111", "positions_angstrom": [[5.946, 1.327, 10.639], [0.029, 0.477, 6.175], [1.897, 4.737, 10.939], [1.192, 0.938, 9.707], [0.359, 4.674, 5.536], [8.926, 2.212, 10.857], [9.82, 3.483, 7.558], [9.189, 2.727, 12.302], [0.684, 6.24, 7.745], [6.35, 9.552, 13.796], [0.181, 1.954, 5.523], [3.672, 9.9, 7.827], [10.433, 7.252, 10.093], [10.15, 7.222, 5.547], [4.597, 3.913, 9.447], [7.643, 7.976, 5.625], [10.369, 5.973, 9.099], [6.54, 6.491, 7.423], [8.519, 3.264, 5.255], [5.607, 0.108, 9.565], [3.145, 9.904, 13.144], [5.299, 6.483, 8.435], [2.772, 0.63, 7.226], [8.787, 8.712, 13.92], [10.053, 7.675, 14.126], [7.267, 3.893, 7.477], [9.726, 9.904, 8.696], [7.38, 8.878, 14.841], [4.418, 3.445, 7.926], [9.18, 8.419, 6.051], [9.658, 9.838, 5.376], [4.358, 3.107, 6.356], [4.987, 6.878, 5.344], [2.139, 1.494, 8.454], [10.521, 2.115, 16.03], [1.559, 10.446, 6.383], [5.244, 0.895, 12.011], [0.732, 6.16, 6.115], [6.57, 6.749, 5.834], [5.251, 8.014, 9.049], [3.713, 6.039, 6.007], [9.44, 8.628, 7.67], [3.912, 6.239, 7.611], [5.434, 2.769, 10.19], [4.495, 9.459, 9.181], [7.64, 9.776, 16.126], [8.556, 4.02, 8.432], [9.779, 0.637, 7.62], [7.544, 1.245, 10.929], [10.263, 6.939, 12.658], [2.232, 6.563, 5.614], [10.33, 1.705, 10.132], [5.425, 5.327, 9.548], [1.298, 8.848, 11.739], [8.33, 3.301, 9.812], [0.808, 7.36, 11.448], [7.074, 5.351, 5.184], [8.817, 5.601, 8.755], [0.678, 0.596, 16.026], [9.993, 3.36, 5.946], [0.584, 4.754, 9.962], [2.112, 0.787, 11.056], [3.708, 4.437, 5.659], [0.779, 9.935, 9.243], [3.584, 1.677, 6.267], [0.881, 3.032, 15.042], [7.146, 3.866, 5.852], [3.173, 4.164, 10.153], [3.606, 9.23, 10.523], [8.721, 9.773, 9.872], [2.583, 9.837, 11.621], [5.812, 2.971, 5.622], [0.765, 3.301, 19.833], [0.853, 7.142, 23.488], [7.856, 7.142, 23.481], [4.356, 0.523, 22.01], [6.105, 3.188, 23.111], [7.856, 0.525, 22.012], [6.105, 4.658, 21.718], [9.608, 7.187, 21.525], [9.605, 3.187, 23.118], [0.589, 8.421, 19.06], [4.396, 10.274, 17.842], [8.019, 2.872, 18.484], [1.108, 10.126, 18.064], [6.107, 7.186, 21.525], [9.606, 4.659, 21.727], [4.453, 4.796, 18.187], [4.453, 3.44, 19.808], [4.321, 6.324, 19.713], [7.723, 9.832, 18.166], [7.856, 5.773, 22.008], [7.852, 4.335, 23.538], [0.792, 5.993, 19.909], [0.856, 5.775, 22.014], [7.133, 2.677, 16.362], [1.702, 5.439, 14.677], [7.852, 5.971, 19.922], [0.855, 4.594, 18.335], [2.685, 2.25, 19.457], [4.2, 10.258, 15.765], [4.472, 0.869, 19.727], [2.602, 1.939, 21.528], [2.604, 9.911, 21.727], [9.607, 1.919, 19.332], [7.788, 0.819, 19.905], [1.006, 0.751, 19.828], [0.854, 0.525, 22.014], [6.107, 1.935, 21.528], [6.315, 7.256, 19.416], [2.602, 7.19, 21.53], [9.533, 6.506, 15.123], [4.356, 5.774, 22.009], [4.455, 4.556, 13.637], [4.357, 7.14, 23.484], [9.655, 5.608, 17.836], [9.604, 9.91, 21.722], [4.356, 4.333, 23.536], [3.128, 9.122, 18.974], [6.106, 9.908, 21.721], [6.143, 2.194, 19.369], [8.45, 7.857, 17.646], [5.794, 8.874, 18.328], [0.855, 1.893, 23.489], [2.662, 3.757, 18.066], [9.452, 7.176, 19.376], [2.605, 3.187, 23.114], [3.97, 5.191, 16.231], [7.854, 9.584, 23.538], [0.852, 9.585, 23.539], [2.688, 0.991, 17.837], [8.961, 2.238, 15.65], [2.391, 7.403, 19.439], [2.604, 8.438, 23.115], [4.356, 9.582, 23.538], [0.856, 4.335, 23.541], [3.14, 1.696, 14.368], [7.856, 1.892, 23.487], [7.928, 8.574, 19.835], [4.355, 1.891, 23.483], [2.606, 4.66, 21.725], [9.605, 1.938, 21.531], [6.106, 8.436, 23.111], [9.604, 8.436, 23.111], [2.397, 6.91, 15.721], [2.273, 10.216, 15.016], [0.121, 2.717, 17.556], [9.869, 4.371, 13.67], [5.652, 3.329, 17.641], [5.28, 5.784, 14.914], [6.184, 6.062, 17.763], [2.667, 3.688, 14.059], [2.051, 6.315, 11.378], [1.693, 3.88, 12.301], [7.136, 4.6, 15.609], [0.969, 8.323, 14.569], [6.247, 0.88, 17.735], [8.099, 6.174, 16.596], [6.91, 7.325, 15.18], [2.142, 8.968, 16.638], [4.036, 7.35, 14.779], [6.095, 1.966, 14.894], [2.186, 6.302, 17.76], [5.009, 0.669, 13.986], [9.609, 10.714, 18.151], [7.397, 9.239, 11.526]]}, "run_times": ["melt and quench of 2 cells with the learned potential PET-MAD, 64 runs (166 atoms): 2,000 to 5,212 s each on 4 vCPUs (AMD EPYC, Intel Xeon).", "r²SCAN relaxation, 128 runs (166 atoms): 101 to 847 s each on 16 vCPUs (AMD EPYC, Intel Xeon).", "HSE06 single point, 4 runs (166 atoms): 490 to 643 s each on 16 vCPUs (AMD EPYC)."]}